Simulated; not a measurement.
{"formula": "Ca2LaZn4Si4", "space_group": "Immm", "property": "optical response and colour of a metal", "method": {"name": "r²SCAN", "program": "dft", "known_error": "In our tests on 21 metals, its reflectance near 633 nm missed the measured one by 4 percentage points in the median, but by 19 to 28 in copper, TiN and AuAl₂, and in an earlier test by 38 in VN."}, "notes": ["The spectrum is that of independent particles, without local fields or spin–orbit coupling. The free electrons' damping isn't calculated, but taken as 0.1 eV. The transitions between bands are smeared by 0.1 eV, and their lifetimes, which would smooth peaks and dips, are left out.", "A reflectance is a flat surface's at normal incidence, and the colour is that of its mirror reflection in daylight. They and ε are means over polarisations. The film is free-standing and has that mean ε, and the sunlight is AM1.5G. The sphere is far smaller than the wavelength, and a value for a range is a mean over photon energy.", "r²SCAN misplaces the f levels of La, so the transitions from or to them are unreliable.", "The lowest plasmon is taken as the first energy at which ε₁ rises through zero with an ε₂ under 2, or under 5 if that zero is sharp. The strongest peak of energy loss can lie far higher. Over 8 eV ε₁ often grazes zero, so the plasmon can be many eV wide, and another zero could have counted. Its energy hasn't been tested against measurement."], "structure": {"cell": {"a": 4.168, "b": 4.25, "c": 24.757}, "sites": [["Ca", "4i", 0, 0, 0.1474], ["La", "2b", 0, 0.5, 0.5], ["Zn", "4i", 0, 0, 0.4036], ["Zn", "4j", 0.5, 0, 0.2503], ["Si", "4i", 0, 0, 0.3076], ["Si", "4j", 0.5, 0, 0.4521]], "relaxed_in": "r²SCAN", "starting_structure": "a calculated one from the Open Quantum Materials Database"}, "values": {"unscreened_plasma_energy_of_free_electrons_eV": 3.25, "least_unscreened_plasma_energy_over_polarisations_eV": 2.06, "polarisation_of_plasmon_and_onset": "along b", "lowest_plasmon_eV": 14.32, "interband_onset_eV": null, "reflectance_percent": {"450 nm": 53, "550 nm": 44, "633 nm": 44, "650 nm": 43}, "permittivity_at_633_nm": {"ε1": 8.9, "ε2": 15}, "interband_ε2": {"0.5 eV": 20, "0.75 eV": 16, "1 eV": 13, "1.25 eV": 17, "1.5 eV": 14, "2 eV": 14, "3 eV": 19, "5 eV": 8.1}, "colour_CIELAB": {"L*": 73, "a*": 2, "b*": -8, "C*": 8}, "sunlight_absorbed_by_an_opaque_piece_percent": 52, "daylight_through_a_10_nm_film_percent": 27, "width_of_hyperbolic_range_eV": 0.0, "absorption_of_a_small_sphere_in_water_um2_per_um3": {"400 to 700 nm": 10, "700 to 1350 nm": 6.4}, "mean_interband_ε2_from_800_to_2500_nm": 15}, "ground_state": {"method": "r²SCAN", "program": "dft", "energy_above_hull_meV_per_atom": 14, "magnetic_order": "none"}, "notes_on_the_results": {"notes": ["The free electrons' plasma energy is 3.25 eV (3.5 along a, 3.9 along b and 2.1 along c). The plasmon is given for light polarised along b, where the crystal conducts best. That polarisation's ε₁ first rises through zero at 0.96 eV, but with an ε₂ of 9.2 that is too damped to count as a plasmon. The lowest zero that is sharp, or has little loss, is the plasmon at 14.32 eV.", "Up to 8 eV, the mean ε₂ of the transitions between bands has a local peak of 23 at 2.7 eV. For light polarised along b, the ε₂ of the transitions between bands is already over 1 at 0.3 eV, the lowest energy that is looked at, so no onset is given. A clear window, in which it stays under 1 just above the plasmon, is looked for only where the plasmon lies under 5 eV.", "At 633 nm, by axis, ε is 12 + 12i along a, 11 + 11i along b and 4.4 + 22i along c. Depending on the polarisation, it reflects 40% along a, 38% along b and 52% along c, a contrast of 14 points.", "Between 0.5 and 5 eV, a small sphere of it in water absorbs with its most prominent peak at 0.95 eV, where its cross-section for each volume is 7.3 μm² per μm³ and ε is −0.59 + 9.3i for the polarisation that absorbs most. By 5 eV that cross-section has risen further, to 65. The sphere's plasmon needs ε₁ near −3.5 and a small ε₂.", "From 2.97 eV to 3.88 eV, ε₁ is negative for one polarisation and positive for another, and that is the widest of several such stretches. But to count as hyperbolic it has to be larger in size than ε₂ in both, and no such range is 0.05 eV wide. Within that stretch it comes nearest at 3.08 eV, where ε is 2.6 + 20i along a, 0.39 + 15i along b and −2.9 + 21i along c."]}, "run_times": {"this_property": ["r²SCAN single point with independent-particle optics (11 atoms, 288 k-points, 135 bands, k·p interpolation between the k-points): 3.1 min on 4 vCPUs (AMD EPYC)."]}}